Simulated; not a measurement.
{"guest": "As", "face": "Al(111)", "about": "As in place of Al, from the face inwards. That bears on whether it gathers at the face of a growing film of Al, or is buried in it.", "method": "Plane-wave PAW DFT in VASP 6.6.1, with its usual datasets at 450 eV. rev-vdW-DF2 made the structures, from the proposals of the learned potential PET-MAD. RPBE, BEEF-vdW and r²SCAN+rVV10 are single points on those, with all lengths scaled to each one's own lattice. The face is an ideal one, in a small cell with no other defect, and energies are electronic unless they say otherwise. The slab is Al42, 11.7 Å thick with its lowest 14 atoms held, in a cell of 0.49 nm² by 25.2 Å. Its k-mesh is 3×3 for structures and 7×7 for energies, which are extrapolated from a Gaussian smearing of 0.2 eV, and have a dipole correction. The slab's runs have no spin, and each state was tested for a magnet from one start in rev-vdW-DF2. Against rev-vdW-DF2's, lengths are +0.6% in RPBE, -0.4% in BEEF-vdW, -1.3% in r²SCAN+rVV10. The guest is counted from AsH3 less 3/2 H2, in the gas, and the atom that it replaces from solid Al.", "search": "One Al atom was replaced in each of 3 of its planes. At each site, PET-MAD relaxed 32 starts up to 1.5 Å off the site, and DFT the lowest one or two that stayed within 2.4 Å of it and left the other atoms on theirs. Any structure in which whole planes of the film had slid was set aside, even if lower, since these values are for the unfaulted film. The guest may be lower between the atoms, on top of the face, or where a neighbour has filled the site, none of which is sought here, and nor is any barrier.", "known_errors": ["Our check against measurements, mostly quoted ones, had only lone atoms in pure metals, with no halogen and only two on a lattice site. It added the interstitials' zero-point energies. For the deepest H's energy against the enthalpy of solution in the bulk, in 14 cases (H), rev-vdW-DF2 was off by a mean 0.11 eV (24% of their mean size), and by 21% in the changes between them, which met our mark. The first figure is 42% in RPBE, 52% in BEEF-vdW and 23% in r²SCAN+rVV10. For the face's state against the deepest, beside the enthalpy of segregation, in 15 cases (C, S, Si and H), rev-vdW-DF2 was off by a mean 0.29 eV (23% of their mean size), and by 56% in the changes between them, which missed our mark. The first figure is 25% in RPBE, 25% in BEEF-vdW and 30% in r²SCAN+rVV10. Those on a lattice site were off by 0.70 eV (50%) and 0.75 eV (79%), against measurements that we had marked beforehand as weak.", "In random samples, the differences between a case's states and tops moved by a mean 0.01 eV (1% of their mean size) and at most 0.10 eV, in 174 cases, with two more k-points each way in rev-vdW-DF2. Lone atoms' formation energies then moved by a mean 0.01 eV (1% of their mean size) and at most 0.14 eV, in 171 cases. The Bader charges' grid wasn't tested.", "Our DFT code, a second code with its own datasets, differed on the energies between states and tops by a mean 0.02 eV (1% of their mean size) and at most 0.14 eV, in 122 cases, and in r²SCAN+rVV10 by a mean 0.02 eV (1% of their mean size) and at most 0.15 eV, in 122 cases. It didn't repeat the formation energies.", "On lattice sites, a larger slab moved those differences in rev-vdW-DF2 by a mean 0.11 eV (13% of their mean size) and at most 0.53 eV, in 18 cases, and the formation energies by a mean 0.09 eV (5% of their mean size) and at most 0.59 eV, in 20 cases.", "Between the atoms, a larger slab moved those differences in rev-vdW-DF2 by a mean 0.08 eV (4% of their mean size) and at most 0.37 eV, in 9 cases, and the formation energies by a mean 0.05 eV (4% of their mean size) and at most 0.20 eV, in 9 cases.", "With three times the starts, on the same potential, 1 of 119 states and 1 of 15 tops were new or over 0.05 eV lower."], "sites": [{"site_under_the_outermost_atoms_Å": 0.0, "the_guest_lies": "in the site", "formation_energy_eV": {"rev-vdW-DF2": -0.85, "RPBE": -0.37, "BEEF-vdW": -0.67, "r²SCAN+rVV10": -0.54, "range": "0.48 eV, 79% of their mean size", "signs": "agree"}, "energy_over_that_at_4.7_Å_eV": {"rev-vdW-DF2": -0.45, "RPBE": -0.52, "BEEF-vdW": -0.55, "r²SCAN+rVV10": -0.55, "range": "0.10 eV, 19% of their mean size", "signs": "agree"}, "in_rev-vdW-DF2": {"move_off_the_site_Å": 0.66, "height_over_the_clean_face's_outermost_atoms_Å": 0.16, "nearest_neighbours_Å": {"Al": [2.57, 2.58, 2.7, 2.83, 2.99]}, "bader_charge_e": -1.41, "largest_move_of_a_film_atom_Å": 0.28, "it_and_its_neighbours_Å": "As 0.00 0.00 0.16; Al 0.25 2.55 -0.06; Al 2.52 0.55 -0.03; Al 0.67 0.73 -2.35; Al -2.43 1.43 -0.12; Al 1.84 -2.35 -0.10"}}, {"site_under_the_outermost_atoms_Å": 2.4, "the_guest_lies": "in the site", "formation_energy_eV": {"rev-vdW-DF2": -0.47, "RPBE": 0.08, "BEEF-vdW": -0.2, "r²SCAN+rVV10": -0.07, "range": "0.55 eV, 268% of their mean size", "signs": "differ"}, "energy_over_that_at_4.7_Å_eV": {"rev-vdW-DF2": -0.07, "RPBE": -0.08, "BEEF-vdW": -0.08, "r²SCAN+rVV10": -0.08, "range": "0.01 eV, of values near zero", "signs": "agree"}, "in_rev-vdW-DF2": {"move_off_the_site_Å": 0.02, "height_over_the_clean_face's_outermost_atoms_Å": -2.41, "nearest_neighbours_Å": {"Al": [2.85, 2.85, 2.85, 2.86, 2.87, 2.87, 2.87, 2.87, 2.88, 2.92, 2.93, 2.94]}, "bader_charge_e": -1.3, "largest_move_of_a_film_atom_Å": 0.05, "it_and_its_neighbours_Å": "As 0.00 0.00 -2.41; Al 2.16 -1.85 -2.38; Al -0.56 -2.79 -2.40; Al 0.55 -1.54 -4.74; Al 2.70 0.95 -2.40; Al -1.64 0.32 -4.74; Al -2.71 -0.92 -2.38; Al 1.07 1.28 -4.74; Al 0.53 2.82 -2.38; Al -2.17 1.90 -2.40; Al 1.62 -0.28 0.00; Al -1.09 -1.25 0.01; Al -0.58 1.58 0.00"}}, {"site_under_the_outermost_atoms_Å": 4.7, "the_guest_lies": "in the site", "formation_energy_eV": {"rev-vdW-DF2": -0.4, "RPBE": 0.16, "BEEF-vdW": -0.12, "r²SCAN+rVV10": 0.01, "range": "0.56 eV, 325% of their mean size", "signs": "differ"}, "in_rev-vdW-DF2": {"move_off_the_site_Å": 0.24, "height_over_the_clean_face's_outermost_atoms_Å": -4.46, "nearest_neighbours_Å": {"Al": [2.71, 2.71, 2.71, 2.88, 2.89, 2.89, 2.89, 2.89, 2.89, 3.13, 3.13, 3.13]}, "bader_charge_e": -1.42, "largest_move_of_a_film_atom_Å": 0.08, "it_and_its_neighbours_Å": "As 0.00 0.00 -4.46; Al -0.57 1.61 -2.37; Al 1.68 -0.31 -2.36; Al -1.11 -1.31 -2.36; Al -2.72 -0.93 -4.74; Al -0.54 -2.83 -4.74; Al 2.17 -1.89 -4.73; Al 0.56 2.82 -4.73; Al -2.18 1.89 -4.74; Al 2.72 0.95 -4.74; Al 0.55 -1.56 -7.12; Al -1.63 0.31 -7.12; Al 1.08 1.26 -7.12"}}], "run_times": ["rev-vdW-DF2 single points on a crystal at several volumes in VASP (1 atoms): 364 s on 16 vCPUs (AMD EPYC).", "RPBE single points on a crystal at several volumes in VASP (1 atoms): 19 s on 16 vCPUs (AMD EPYC).", "BEEF-vdW single points on a crystal at several volumes in VASP (1 atoms): 347 s on 16 vCPUs (AMD EPYC).", "r²SCAN+rVV10 single points on a crystal at several volumes in VASP (1 atoms): 100 s on 16 vCPUs (AMD EPYC).", "a search with the learned potential PET-MAD, 4 runs (42 atoms): 31 to 57 s each on 16 vCPUs (AMD EPYC, Intel Xeon).", "rev-vdW-DF2 relaxation of a slab in VASP, with the learned potential PET-MAD choosing the steps, 5 runs (42 atoms): 244 to 358 s each on 16 vCPUs (AMD EPYC, Intel Xeon).", "rev-vdW-DF2 single point on a slab in VASP, with Bader's charges by critic2, 4 runs (42 atoms): 310 to 492 s each on 16 vCPUs (AMD EPYC, Intel Xeon).", "RPBE, BEEF-vdW and r²SCAN+rVV10 single points on a slab in VASP, 4 runs (42 atoms): 803 to 1,632 s each on 16 vCPUs (AMD EPYC).", "rev-vdW-DF2 test for spin in VASP, 4 runs (42 atoms): 283 to 405 s each on 16 vCPUs (AMD EPYC, Intel Xeon).", "rev-vdW-DF2 relaxation of a molecule, and its single points in four functionals, in VASP, 2 runs (2 to 4 atoms): 132 to 254 s each on 16 vCPUs (AMD EPYC)."]}